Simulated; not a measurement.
{"formula": "KLiRu2O8", "space_group": "C2/m", "property": "plasma frequency and Fermi velocity", "method": {"name": "r²SCAN", "program": "The DFT code and BoltzTraP2 26.3.1", "known_error": "In our tests on 28 metals, its plasma frequencies missed the measured ones by 13% in the median and were mostly too high, most of all in the magnets Fe and FeSn, at 1.7 and 2.6 times the measured."}, "notes": ["BoltzTraP2 interpolated the bands from 771 irreducible k-points. The sums over the Fermi surface are at 300 K, without spin–orbit coupling. The plasma frequency is Drude's, unscreened. All electrons are taken to have one mean free path λ, which isn't calculated. Correlations that make electrons heavier are left out.", "These are the figures of the magnetic order that is given, and can change much with that order.", "The remaining notes are on the crystal's structure and ground state.", "Without a U, r²SCAN can turn an insulating oxide or halide with moments into a metal.", "r²SCAN can give a metal moments that are too large, or that the real one lacks, and can choose the wrong order."], "caution": "The crystal's structure or ground state is in some doubt; see the notes after the results.", "structure": {"cell": {"a": 8.445, "b": 5.829, "c": 7.689, "beta": 96.92}, "sites": [["K", "2a", 0, 0, 0], ["Li", "2c", 0, 0, 0.5], ["Ru", "4i", 0.3865, 0, 0.7116], ["O", "4i", 0.2415, 0, 0.5357], ["O", "4i", 0.3153, 0, 0.9123], ["O", "8j", -0.0006, 0.2556, 0.3023]], "relaxed_in": "r²SCAN", "starting_structure": "a calculated one from the Alexandria database"}, "values": {"plasma_frequency_eV": 0.81, "rms_fermi_velocity_1e5_m_per_s": 0.8, "resistivity_times_mean_free_path_1e-16_ohm_m2": 64.5, "lowest_plasma_frequency_eV": 0.5, "highest_plasma_frequency_eV": 0.99, "resistivity_times_mean_free_path_along_best_axis_1e-16_ohm_m2": 41.3, "resistivity_times_mean_free_path_along_worst_axis_1e-16_ohm_m2": 158, "spin_polarisation_of_current_percent": 100}, "ground_state": {"method": "r²SCAN", "program": "dft", "energy_above_hull_meV_per_atom": 52, "magnetic_order": "ferromagnetic", "kind_of_order_is_decided_in_this_method": false}, "notes_on_the_results": {"notes": ["The plasma frequency is 0.99 eV along b, 0.88 at 5° from a and 0.50 at 5° from the normal to the ab plane, with a root mean square of 0.81.", "The resistivity times λ is 41.3 × 10⁻¹⁶ Ω m² along b, 62.7 at 7° from a and 158 at 7° from the normal to the ab plane, with a harmonic mean of 64.5.", "The mean plasma frequency is 0.81 eV for the majority spin and 0.00 eV for the minority spin, which add in squares. In these sums the two spins have 0.63 and 0.00 states per eV and atom. With one relaxation time, the current's spin polarisation is 100%, in favour of the majority spin.", "The remaining notes are on the crystal's structure and ground state.", "The magnetic order is undecided, since the lowest states are too close to rank with confidence.", "The ground state leaves out spin–orbit coupling, which is strong on Ru, and can change or remove the moments, and with them the order and any gap."]}, "run_times": {"this_property": ["r²SCAN single point with band energies, 5 runs (12 atoms, 576 k-points, spin-polarised): from 29 s (bands at 113 k-points) to 57 s (bands at 322 k-points) on 16 vCPUs (Intel Xeon), summing to 3.7 min.", "BoltzTraP2, band interpolation and Boltzmann transport, 3 runs (12 atoms, 5 bands): from 3 s (113 irreducible k-points) to 5 s (771 irreducible k-points) on 4 vCPUs (AMD EPYC), summing to 12 s.", "Together these used 59 vCPU-minutes."]}}